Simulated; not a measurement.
{"formula": "SrMg3Au", "space_group": "P2_1/m", "property": "relaxed structure and formation energy", "method": {"name": "r²SCAN", "program": "dft", "known_error": "On alloys and other crystals with few anions or none in our tests, it missed measured formation enthalpies by 0.05 eV per atom and volumes by 1.5% on average. Its competing phases and elements may have used any of our builds. Put on one zero, their energies agreed within 0.13 meV per atom in nine of ten, but about one magnetic run in fifty ended in another state."}, "notes": ["A learned potential took the relaxation's first steps, and DFT finished it. No distortion of lower symmetry was looked for, except any that an order of spins or orbitals brings, so the crystal may be unstable against one.", "The values with spin–orbit coupling rest on a further run, with no atom moved. All the others leave it out.", "The hull is built from a list of measured and predicted phases of these elements, in the same method. Most of those were relaxed by a learned potential and then loosely by DFT, which in a few left the potential's cell as it was.", "In our tests the cohesive energies of 22 transition metals missed by 0.4 eV per atom on average, and a compound carries its elements' errors in proportion.", "The states at the Fermi level are averaged over about 0.1 eV.", "A label such as Mg1 counts that element's sites, in the structure's order.", "The formation energy is relative to fcc Sr (ferromagnetic in r²SCAN, unlike the real metal; the moments lower that metal by about 8 meV per Sr atom), hcp Mg and fcc Au.", "Our list of phases has no other structure of this formula, so none was compared."], "structure": {"cell": {"a": 5.935, "b": 6.188, "c": 7.567, "beta": 112.84}, "sites": [["Sr", "2e", 0.0735, 0.25, 0.369], ["Mg", "2e", 0.0499, 0.25, 0.883], ["Mg", "4f", 0.4736, 0.5055, 0.1994], ["Au", "2e", 0.6603, 0.25, 0.5361]], "relaxed_in": "r²SCAN", "before_relaxation": {"source": "a calculated one from the Alexandria database", "space_group": "P2_1/m", "cell": {"a": 5.991, "b": 6.259, "c": 7.562, "beta": 113.31}, "sites": [["Sr", "2e", 0.0705, 0.25, 0.3638], ["Mg", "2e", 0.0586, 0.25, 0.8811], ["Mg", "4f", 0.4745, 0.5069, 0.1987], ["Au", "2e", 0.6613, 0.25, 0.5364]]}}, "values": {"formation_energy_eV_per_atom": -0.347, "energy_above_hull_meV_per_atom": 63, "cohesive_energy_eV_per_atom": 2.42, "band_gap_eV": 0.0, "states_at_fermi_level_per_eV_per_atom": 0.52, "unenhanced_sommerfeld_coefficient_mJ_per_K2_per_mol_of_atoms": 1.23, "density_g_per_cm3": 4.64, "volume_Å3_per_atom": 25.61, "magnetic_order": "none", "formation_energy_with_spin_orbit_eV_per_atom": -0.355, "band_gap_with_spin_orbit_eV": 0.0, "states_at_fermi_level_with_spin_orbit_per_eV_per_atom": 0.5, "dimensions_of_bonding": 3, "is_polar": false, "nearest_neighbours_Å": {"Mg–Au": 2.74, "Sr–Au": 3.17}, "neighbours": {"Sr": "4 Au (1 at 3.17, 1 at 3.21 and 2 at 3.42 Å), 10 Mg at 3.49 to 3.95 Å and 2 Sr at 3.95 Å", "Mg1": "1 Au at 2.74 Å, 8 Mg at 3.14 to 3.72 Å and 4 Sr (2 at 3.56, 1 at 3.63 and 1 at 3.95 Å)", "Mg2": "2 Au at 2.83 and 2.86 Å, 6 Mg at 3.03 to 3.47 Å and 3 Sr (1 at 3.49, 1 at 3.64 and 1 at 3.66 Å)", "Au": "5 Mg (1 at 2.74, 2 at 2.83 and 2 at 2.86 Å) and 4 Sr (1 at 3.17, 1 at 3.21 and 2 at 3.42 Å)"}, "shortest_distances_of_other_pairs_Å": {"Au–Au": 3.56}, "lowest_mixture_of_other_formulas": [{"formula": "SrMg4Au2", "space_group": "P4_2/mnm", "share_of_atoms": 0.7, "formation_energy_eV_per_atom": -0.538, "structure_is_from": "Alexandria"}, {"formula": "SrMg2", "space_group": "P6_3/mmc", "share_of_atoms": 0.3, "formation_energy_eV_per_atom": -0.111, "structure_is_from": "the Materials Project"}], "energy_above_that_mixture_meV_per_atom": 63}, "notes_on_the_results": {"notes": ["No moments survive from a start with parallel spins. The first, coarse run had moments, which died in the relaxation."]}, "run_times": {"relaxation_and_ground_state": ["The learned potential PET-MAD, first guess at the structure, which DFT may not use (10 atoms): 10 s on 4 vCPUs (AMD EPYC).", "r²SCAN single point, 2 runs (10 atoms): 8 s (120 k-points, light settings) and 19 s (36 k-points, spin-polarised) on 4 vCPUs (AMD EPYC).", "r²SCAN single point, 2 runs (10 atoms): 10 s (336 k-points) and 15 s (120 k-points, spin-polarised, light settings) on 16 vCPUs.", "r²SCAN relaxation, 2 runs (10 atoms): 21 s (150 k-points, spin-polarised, 5 steps) and 24 s (336 k-points, 4 steps) on 16 vCPUs (AMD EPYC).", "r²SCAN single point with band energies (10 atoms, 192 k-points, bands at 272 k-points): 17 s on 16 vCPUs (AMD EPYC).", "r²SCAN single point with density of states (10 atoms, 80 k-points, 640-point k-mesh for the density of states): 9 s on 16 vCPUs (AMD EPYC).", "r²SCAN+SOC single point with density of states (10 atoms, 80 k-points, 640-point k-mesh for the density of states): 31 s on 16 vCPUs (AMD EPYC).", "Together these used 36 vCPU-minutes."]}}